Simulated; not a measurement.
{"formula": "C17H10ClN3O2", "space_group": "P-1", "property": "band gap", "method": {"name": "HSE06, without phonons or spin–orbit coupling, but for the values that name the coupling", "program": "dft", "known_error": ""}, "notes": ["Coordinates of k are in the reciprocal axes of the conventional cell."], "structure": {"cell": {"a": 5.86, "b": 7.333, "c": 15.31, "alpha": 85.77, "beta": 88.26, "gamma": 81.28}, "sites": [["C", "2i", 0.0022, 0.1833, 0.0811], ["C", "2i", -0.0062, 0.9327, 0.3933], ["C", "2i", 0.0175, 0.5633, 0.2281], ["C", "2i", 0.0412, 0.3435, 0.8572], ["C", "2i", 0.0929, 0.5307, 0.624], ["C", "2i", 0.0875, 0.6516, 0.0659], ["C", "2i", 0.1046, 0.919, 0.7471], ["C", "2i", 0.1216, 0.0332, 0.2211], ["C", "2i", 0.1514, 0.4462, 0.706], ["C", "2i", 0.1346, 0.3937, 0.3934], ["C", "2i", 0.1701, 0.9705, 0.6623], ["C", "2i", 0.1714, 0.086, 0.132], ["C", "2i", 0.2302, 0.76, 0.8842], ["C", "2i", 0.2215, 0.8903, 0.3636], ["C", "2i", 0.246, 0.485, 0.2458], ["C", "2i", 0.2876, 0.9354, 0.2784], ["C", "2i", 0.3032, 0.4013, 0.328], ["H", "2i", 0.0536, 0.1098, 0.5403], ["H", "2i", 0.1802, 0.3298, 0.4579], ["H", "2i", 0.2252, 0.5385, 0.5734], ["H", "2i", 0.2539, 0.5786, 0.0483], ["H", "2i", 0.3286, 0.3871, 0.7196], ["H", "2i", 0.3471, 0.9347, 0.6402], ["H", "2i", 0.3435, 0.0481, 0.1046], ["H", "2i", 0.3786, 0.4904, 0.1951], ["H", "2i", 0.4625, 0.8971, 0.254], ["H", "2i", 0.4813, 0.3446, 0.341], ["O", "2i", 0.2699, 0.8196, 0.7988], ["O", "2i", 0.3896, 0.6664, 0.9222], ["N", "2i", 0.0448, 0.2326, 0.9922], ["N", "2i", 0.2426, 0.2256, 0.8722], ["N", "2i", 0.2459, 0.158, 0.9528], ["Cl", "2i", 0.4235, 0.7788, 0.4384]], "relaxed_in": "r²SCAN+rVV10", "starting_structure": "a measured one from the Crystallography Open Database"}, "values": {"band_gap_eV": 3.0, "gap_type": "indirect", "valence_top_at": "zone-boundary point k = (0, 0.5, 0.5)", "conduction_bottom_at": "zone-boundary point k = (0.5, 0, 0.5)", "least_direct_gap_eV": 3.06, "least_direct_gap_at": "zone-boundary point k = (0.5, 0, 0.5)", "band_gap_with_spin_orbit_eV": 3.0}, "ground_state": {"method": "r²SCAN+rVV10", "program": "dft", "energy_above_hull_meV_per_atom": 322, "band_gap_eV": 2.34, "magnetic_order": "none"}, "notes_on_the_results": {"notes": ["Spin–orbit coupling doesn't change the gap in r²SCAN on this structure, and so is taken not to change HSE06's.", "The remaining notes are on the crystal's structure and ground state.", "Its volume ends 7% smaller than in the measured structure from which it began. The calculation leaves out thermal and zero-point expansion."]}, "run_times": {"this_property": ["HSE06 single point with band energies (66 atoms, 18 k-points, bands at 7 k-points): 65 s on 32 vCPUs (AMD EPYC).", "r²SCAN single point, 2 runs (66 atoms): 14 s (18 k-points) and 25 s (72 k-points) on 16 vCPUs (Intel Xeon).", "r²SCAN single point with band energies, 2 runs (66 atoms, 18 k-points): 27 s (bands at 44 k-points) and 63 s (bands at 71 k-points) on 16 vCPUs (Intel Xeon).", "r²SCAN+SOC single point with band energies (66 atoms, 18 k-points, with a search for the band edges over many further k-points): 34 s on 16 vCPUs (Intel Xeon).", "Together these used 78 vCPU-minutes.", "Of these, the runs added for a study of the band edges with spin–orbit coupling (methods run: r²SCAN, r²SCAN+SOC) used 43 vCPU-minutes.", "A calculation may also rest on runs that weren't added for it."]}}